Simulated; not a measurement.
{"formula": "ErBi2O4I", "space_group": "P4/mmm", "property": "phonon spectrum", "method": {"name": "harmonic phonons by finite displacements in r²SCAN", "program": "Our DFT code for the forces and phonopy 4.13 for the interpolation, with our own scripts for the force constants and sums", "known_error": "In our tests of r²SCAN on insulators without moments, the highest optical frequency at Γ, without any longitudinal shift, was typically 1.3% from the measured one (91 crystals) and the entropy at 298 K 1.2% (62), with nine in ten within about 6 and 4%, but one soft polar mode was 30% too low."}, "notes": ["The force constants are from frozen waves at 7 distinct wavevectors, on a superlattice that is at least 10 Å across.", "The LO–TO splitting is from Born charges and ε∞ found by perturbation theory in our DFT code with r²SCAN.", "The sums over the modes are given whether or not the crystal survives to each temperature, and leave out anharmonicity and thermal expansion.", "The sums also lack the part of the 4f electrons that are held in the core.", "An instability between the calculated wavevectors could be missed, as could a weak one to a uniform strain.", "The Debye temperature is that of a Debye spectrum with the same mean frequency, and can lie far from the usual one, which rests on the sound waves.", "The dispersion's lines are in the reciprocal axes of the conventional cell, and run from Γ up to the wave that doubles the primitive cell. A point with * is interpolated, which is least sure for the lowest branches, and can make a real mode imaginary. At ζ = 0 the longitudinal modes have their shift for that direction.", "The vibrations are calculated without spin–orbit coupling, which can shift them with such heavy atoms.", "Our tests of these vibrations against measurement had no crystal with a partly filled 4f shell in the core.", "The remaining notes are on the crystal's structure and ground state.", "Er is calculated as trivalent, with its 4f electrons held in the core, so their moment and levels are left out. Its PAW file is pslibrary's, regenerated with an added f projector that was set by agreement with VASP.", "The gap in r²SCAN is typically 20 to 30% too narrow, by our tests.", "With spin–orbit coupling a gap in r²SCAN is usually too narrow, so it needn't be nearer the real one than the gap without.", "The ground state's values with spin–orbit coupling are our DFT code's without it, plus the changes that VASP finds in r²SCAN, since our DFT code can't add it with our PAW files that hold 4f electrons in the core."], "caution": "The crystal's structure or ground state is in some doubt; see the notes after the results.", "structure": {"cell": {"a": 3.889, "c": 9.667}, "sites": [["Er", "1a", 0, 0, 0], ["Bi", "2h", 0.5, 0.5, 0.2532], ["O", "4i", 0, 0.5, 0.1394], ["I", "1b", 0, 0, 0.5]], "relaxed_in": "r²SCAN", "starting_structure": "a measured one from the Crystallography Open Database"}, "values": {"has_imaginary_modes": false, "highest_frequency_cm-1": 574, "optical_frequencies_at_gamma_cm-1": [58, 58, 58, 58, 67, 103, 103, 124, 188, 258, 258, 265, 265, 301, 401, 439, 456, 456, 457, 457, 544], "frequencies_at_zone_boundary_cm-1": {"Z": [24, 24, 40, 44, 44, 65, 65, 77, 104, 104, 129, 190, 260, 260, 263, 263, 302, 439, 456, 456, 458, 458, 517, 544], "X": [53, 57, 71, 72, 72, 87, 99, 99, 102, 144, 159, 161, 240, 359, 365, 378, 381, 393, 405, 419, 448, 484, 498, 507], "R": [53, 58, 71, 72, 78, 88, 92, 99, 107, 134, 161, 163, 241, 359, 367, 374, 383, 393, 405, 417, 453, 474, 498, 514], "M": [60, 93, 93, 100, 100, 108, 111, 123, 135, 135, 156, 176, 176, 240, 254, 280, 280, 282, 401, 401, 456, 534, 542, 574], "A": [61, 95, 95, 98, 98, 108, 115, 119, 135, 135, 156, 176, 176, 240, 254, 280, 280, 282, 401, 401, 459, 532, 550, 568]}, "dispersion_cm-1": {"(ζ, 0, 0)": {"ζ = 0": [0, 0, 0, 58, 58, 58, 67, 68, 103, 105, 124, 188, 258, 265, 265, 301, 396, 401, 439, 456, 456, 457, 526, 544], "ζ = 1/8*": [19, 30, 46, 59, 61, 62, 75, 76, 103, 109, 128, 177, 269, 273, 276, 305, 398, 399, 433, 453, 455, 462, 524, 540], "ζ = 1/4*": [42, 49, 59, 63, 68, 79, 88, 93, 101, 118, 143, 163, 263, 299, 306, 329, 392, 408, 425, 442, 446, 473, 518, 529], "ζ = 3/8*": [53, 57, 63, 70, 70, 88, 97, 99, 100, 135, 156, 158, 247, 337, 346, 352, 385, 407, 420, 431, 436, 481, 507, 513], "ζ = 1/2": [53, 57, 71, 72, 72, 87, 99, 99, 102, 144, 159, 161, 240, 359, 365, 378, 381, 393, 405, 419, 448, 484, 498, 507]}, "(ζ, ζ, 0)": {"ζ = 0": [0, 0, 0, 58, 58, 58, 67, 68, 103, 105, 124, 188, 258, 265, 265, 301, 396, 401, 439, 456, 456, 457, 526, 544], "ζ = 1/8*": [28, 32, 61, 61, 68, 72, 76, 85, 102, 117, 129, 172, 247, 253, 297, 313, 399, 413, 421, 443, 456, 473, 526, 538], "ζ = 1/4*": [57, 61, 62, 83, 84, 90, 93, 97, 113, 145, 148, 157, 222, 247, 272, 326, 376, 395, 423, 435, 439, 511, 519, 546], "ζ = 3/8*": [59, 85, 90, 94, 95, 96, 102, 118, 120, 145, 167, 169, 206, 230, 255, 298, 310, 323, 414, 418, 447, 528, 537, 564], "ζ = 1/2": [60, 93, 93, 100, 100, 108, 111, 123, 135, 135, 156, 176, 176, 240, 254, 280, 280, 282, 401, 401, 456, 534, 542, 574]}, "(0, 0, ζ)": {"ζ = 0": [0, 0, 0, 58, 58, 58, 58, 93, 103, 103, 124, 190, 258, 258, 265, 265, 301, 439, 456, 456, 457, 457, 517, 544], "ζ = 1/8*": [8, 8, 13, 55, 55, 61, 61, 91, 103, 103, 125, 190, 258, 258, 265, 265, 301, 439, 456, 456, 457, 457, 517, 544], "ζ = 1/4*": [15, 15, 26, 50, 50, 63, 63, 86, 104, 104, 127, 190, 259, 259, 264, 264, 302, 439, 456, 456, 458, 458, 517, 544], "ζ = 3/8*": [21, 21, 36, 46, 46, 64, 64, 80, 104, 104, 129, 190, 259, 259, 264, 264, 302, 439, 456, 456, 458, 458, 517, 544], "ζ = 1/2": [24, 24, 40, 44, 44, 65, 65, 77, 104, 104, 129, 190, 260, 260, 263, 263, 302, 439, 456, 456, 458, 458, 517, 544]}}, "density_of_states": {"bin_width_cm-1": 40, "percent_of_modes": [1, 16, 20, 8, 4, 2, 7, 5, 5, 4, 10, 5, 5, 6, 0]}, "mean_frequency_cm-1": 246, "mean_frequency_by_element_cm-1": {"Er": 121, "Bi": 113, "O": 387, "I": 74}, "debye_temperature_of_the_mean_frequency_K": 472, "widest_gap_cm-1": 0, "zero_point_energy_meV_per_atom": 45.8, "vibrational_free_energy_meV_per_atom": {"50 K": 45, "100 K": 41, "200 K": 24, "298 K": -2, "600 K": -122, "1000 K": -338}, "vibrational_entropy_J_per_K_mol_atoms": {"50 K": 4.0, "100 K": 10.7, "200 K": 21.4, "298 K": 29.5, "600 K": 45.5, "1000 K": 57.9}, "isochoric_heat_capacity_J_per_K_mol_atoms": {"50 K": 7.0, "100 K": 12.4, "200 K": 18.6, "298 K": 21.5, "600 K": 23.9, "1000 K": 24.6}, "isochoric_specific_heat_at_298_K_J_per_g_K": 0.221, "mean_on_site_force_constant_N_per_m": {"Er": 174, "Bi": 210, "O": 152, "I": 45}, "rms_displacement_along_one_axis_at_298_K_Å": {"Er": 0.077, "Bi": 0.075, "O": 0.085, "I": 0.114}, "rms_displacement_along_one_axis_at_0_K_Å": {"Er": 0.032, "Bi": 0.03, "O": 0.056, "I": 0.044}, "rms_displacement_by_axis_at_298_K_Å": {"Er": {"c": 0.088, "perpendicular to c": 0.071}, "Bi": {"c": 0.077, "perpendicular to c": 0.074}, "O": {"c": 0.095, "perpendicular to c": 0.08}, "I": {"c": 0.132, "perpendicular to c": 0.105}}}, "ground_state": {"method": "r²SCAN", "program": "our DFT code", "energy_above_hull_meV_per_atom": 0, "magnetic_order_without_4f_moments": "none"}, "notes_on_the_results": {"notes": ["The optical frequencies at Γ are without the shift of the longitudinal modes, which takes none above the highest.", "The zone's boundary is listed only where a wave doubles the cell. The softest mode there has 66% of its kinetic energy on Bi and 26% on Er, and moves the atoms mostly perpendicular to c.", "The spectrum has no gap wider than 6 cm⁻¹.", "The remaining notes are on the crystal's structure and ground state.", "The ground state's band edges weren't searched for again with spin–orbit coupling, so its gap with that may be too wide."]}, "run_times": {"this_property": ["Our DFT code, r²SCAN single point, 9 runs (8 atoms, 144 k-points): 12 to 37 s each on 4 vCPUs (AMD EPYC), summing to 4.6 min.", "Our DFT code, r²SCAN single point, 24 runs: from 12 s (16 atoms, 72 k-points) to 36 s (32 atoms, 36 k-points) on 16 vCPUs (AMD EPYC), summing to 8.0 min.", "Our DFT code, r²SCAN DFPT permittivity and Born charges with their ground state (8 atoms, 100 k-points, 400-point k-mesh for the field's response in a reduced basis, 864-point k-mesh for the sum of the electric susceptibility): 2.1 min on 4 vCPUs (AMD EPYC).", "phonopy, phonon spectrum and thermal properties from given force constants (8 atoms): 3 s on 4 vCPUs (AMD EPYC).", "phonopy, phonon density of states from given force constants (8 atoms): 2 s on 4 vCPUs (AMD EPYC).", "phonopy, phonon dispersion from given force constants (8 atoms): 2 s on 4 vCPUs (AMD EPYC).", "Together these used 2.6 vCPU-hours."]}}